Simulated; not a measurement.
{"material": "amorphous Si oxynitride with 30% N", "nominal_atomic_percent": {"N": 19.05, "O": 44.44, "Si": 36.51}, "how_its_cells_were_made": "The learned potential PET-MAD-S 1.6 cooled 6 melts of about 101 atoms (starting temperature 4100 to 4400 K) at 91 to 96 K/ps, with its pressure corrected to DFT's, to 45% of their starting temperature, and then to 300 K in a few ps. VASP, in r²SCAN+rVV10 without spin, then relaxed each glass's atoms and volume at 0 K. Springs kept the hot anions from pairing. So fast a quench leaves more disorder than a real glass has, and the composition may really crystallise or unmix.", "cell": "Number 1 of 6. One cell's values scatter about the glass's.", "atoms_in_the_cell": {"N": 20, "O": 46, "Si": 38}, "structure": {"method": "A learned potential's quench, last relaxed in r²SCAN+rVV10 by our DFT code.", "cubic_cell_side_angstrom": 11.333, "positions_angstrom": {"N": [[6.25, 10.57, 0.87], [8.9, 10.78, 11.27], [2.12, 8.43, 10.7], [0.68, 6.73, 0.33], [7.92, 1.67, 10.87], [5.12, 7.21, 3.61], [9.54, 5.66, 4.97], [9.54, 5.91, 1.77], [0.54, 3.94, 4.97], [3.4, 3.85, 4.95], [1.85, 1.21, 8.91], [4.78, 5.28, 11.03], [4.03, 9.42, 2.25], [0.14, 7.61, 8.59], [1.4, 1.7, 5.18], [5.65, 2.93, 6.54], [9.25, 8.2, 3.58], [5.86, 11.04, 3.71], [4.0, 1.13, 7.81], [4.97, 5.18, 8.14]], "O": [[11.1, 4.96, 8.04], [10.16, 1.69, 1.01], [0.09, 4.13, 1.09], [9.9, 8.71, 6.31], [4.84, 9.17, 10.51], [10.51, 8.69, 10.87], [4.32, 0.84, 2.22], [2.24, 3.32, 7.29], [10.2, 5.4, 10.52], [2.63, 4.17, 1.11], [5.92, 4.95, 4.8], [1.57, 8.64, 2.18], [4.0, 0.96, 5.12], [3.02, 10.02, 8.84], [2.26, 10.86, 6.54], [4.11, 6.84, 6.2], [7.55, 4.87, 6.95], [4.02, 7.66, 8.7], [3.38, 6.87, 1.43], [7.6, 8.62, 10.69], [0.1, 6.3, 3.53], [3.72, 3.23, 9.55], [1.49, 1.95, 0.17], [7.14, 5.61, 2.55], [2.31, 5.93, 8.07], [10.77, 0.87, 9.94], [9.21, 9.21, 8.79], [7.66, 7.36, 5.7], [6.16, 0.17, 6.32], [5.63, 2.56, 3.92], [8.56, 3.41, 2.37], [1.25, 2.48, 2.68], [5.25, 9.15, 5.56], [7.73, 4.4, 0.14], [10.23, 1.88, 3.65], [4.72, 4.88, 2.42], [8.04, 0.87, 2.17], [0.66, 6.39, 6.12], [6.44, 3.61, 9.26], [5.91, 7.85, 1.12], [2.93, 8.41, 4.49], [9.04, 3.51, 9.27], [9.15, 6.67, 7.67], [0.3, 3.28, 9.74], [2.17, 10.79, 3.83], [7.85, 9.9, 5.23]], "Si": [[3.84, 6.4, 7.73], [9.07, 9.32, 10.42], [11.25, 5.51, 4.96], [4.96, 1.15, 3.7], [10.82, 5.58, 0.7], [2.71, 0.0, 8.04], [5.79, 5.65, 3.37], [5.1, 1.33, 6.6], [8.48, 6.07, 6.27], [9.92, 8.11, 7.82], [4.82, 4.43, 9.68], [8.23, 4.83, 1.66], [10.46, 4.31, 9.36], [2.03, 3.32, 5.65], [6.32, 10.32, 5.18], [6.2, 9.03, 0.03], [0.37, 2.48, 4.04], [7.79, 3.28, 10.3], [8.73, 8.53, 5.1], [4.39, 7.89, 5.02], [3.49, 8.77, 9.72], [0.46, 7.86, 10.29], [7.58, 0.28, 0.69], [0.76, 6.22, 7.72], [6.24, 4.2, 7.55], [1.94, 7.68, 0.92], [9.57, 0.98, 10.99], [4.99, 3.63, 5.04], [9.8, 6.67, 3.37], [1.37, 3.17, 1.24], [0.78, 1.78, 10.05], [4.67, 7.85, 2.12], [5.14, 10.72, 2.17], [2.59, 9.35, 3.23], [2.34, 0.36, 5.16], [3.92, 5.11, 1.06], [9.25, 1.97, 2.35], [2.98, 2.41, 8.38]]}}, "density": {"method": "The volume that VASP's r²SCAN+rVV10 gave after the learned potential's quench.", "known_error": "It was 4% from the measured density (root mean square) in 45 oxide glasses and dense films.", "g_per_cm3": 2.38}, "thermal_conductivity": {"method": "Calculated by the harmonic theory of Allen and Feldman, in r²SCAN+rVV10 without spin, by our plane-wave PAW DFT code. That relaxed the cell's atoms again at its volume, to 0.003 eV/Å, and found its force constants by perturbation theory, at 500 eV and Γ. They were interpolated to 4×4×4 wavevectors, with the long-ranged forces of the Born charges. A mode's diffusivity sums its couplings to the others by the heat flux, and we gave that sum's delta function a Gaussian's standard deviation of 1.6 meV, which is four spacings of the lower half of the modes. The modes have Bose–Einstein statistics, and the structure is frozen at every temperature. Anharmonicity, the long free paths of sound waves, any electrons' heat and a film's interfaces are left out.", "known_error": "It usually reads low, and it failed its check on films. For about 55 bulk oxide glasses at room temperature, it gave a median 0.8 of the measured value, and 0.65 to 1.1 for eight in ten. About a quarter of those were measured as diffusivities, which we multiplied by our own heat capacities. For 19 oxide and nitride films the median was 0.8 too, but that range was 0.5 to 1.6, and it predicted the changes between one laboratory's films no better than assuming none. In–Zn and In–Ga–Zn oxides read 0.45 to 0.75, and no oxide of Hf or Zr could be checked. Other temperatures are nearly unchecked, and the cold values can be much lower still, as Si₃N₄'s was at 100 K.", "at_300_k_w_per_m_k": 0.916, "along_x_y_and_z_at_300_k_w_per_m_k": [0.888, 0.912, 0.947], "by_temperature_w_per_m_k": {"100 K": 0.403, "150 K": 0.591, "200 K": 0.731, "250 K": 0.835, "300 K": 0.916, "400 K": 1.03, "500 K": 1.1, "600 K": 1.14}}, "dielectric_response": {"method": "Perturbation theory in r²SCAN+rVV10 by our DFT code, on a shifted 2×2×2 mesh, with the ions' part from the harmonic modes at Γ. One soft mode can dominate that part in a cell.", "known_error": "These weren't themselves checked against measurements. In 356 oxide cells both constants were a median 2% above those of a method in VASP, whose static constant erred by about 25% against measured oxides. That one was 1.6 to 1.8 times too high for five of nine films with much La or Zr, and only 0.4 to 0.6 of the four highest measured constants, those of Nb₂O₅, SrTa₂O₆, LaLuO₃ and a bismuth borate.", "electronic_dielectric_constant": 2.55, "static_dielectric_constant": 4.66, "mean_born_charges_e": {"N": -2.02, "O": -1.73, "Si": 3.16}}, "run_times": ["r²SCAN+rVV10 relaxation, perturbation theory with a field and Allen–Feldman sums in our DFT code (104 atoms): 439 s on 16 vCPUs (AMD EPYC)."]}